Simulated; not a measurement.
{"property": "binding energies and charge levels of a defect pair", "host": "β-Si₃N₄", "formula": "Si3N4", "space_group": "P6_3/m", "defect": "Al on a site of Si next to an interstitial O", "symbol": "Al_Si–O_i", "method": "The defects' values and the gaps are calculated by DFT, and not measured. The main ones are the hybrid HSE06's, with PBE0's and r²SCAN's beside them where those were obtained. The program is the DFT code, a plane-wave PAW code, at 420 eV, with one mean-value k-point in each supercell. In every functional the cell is held at r²SCAN's lattice, and the host's sites and the distances between them are r²SCAN's. At each charge r²SCAN relaxed many starts in the small cell (sites, bonds made or broken, spins and random moves), and the best of those in the main cell. HSE06 then relaxed the best few at the charges that might be stable, with further starts where a carrier might settle on one atom. PBE0, whose gap is wider, relaxed HSE06's lowest states again. Charged cells have Kumagai and Oba's correction (Phys. Rev. B 89, 195205), by our own code, with the static permittivity. Band edges are the perfect crystal's in the same functional, a hybrid's from a coarse mesh plus r²SCAN's change to a fine one, and they aren't shifted to the measured gap. As a check of the size, r²SCAN's lowest structures were relaxed again in the large cell. There is no spin–orbit coupling, dispersion term or vibrational energy. Each run's spin is collinear and fixed. Open shells with no net spin were tried only on dangling bonds in a covalent crystal, or where some moments had turned over by themselves. Holes on separate anions were mostly tried only with parallel spins, so their net spin is undecided.", "known_error": "Against 60 measured levels of pairs, most of them in Si and none a deep one in an oxide, this method's HSE06 missed by 0.09 eV on average and by at most 0.42, so close levels or spins may be in the wrong order, and 14 of the 60 came out metastable or at or beyond a band's edge. Against 18 measured binding energies HSE06 missed by 0.21 eV on average and by at most 0.74, nearly always binding too strongly. Other functionals' values weren't checked against measurements. Levels in wide-gap oxides and nitrides are probably less sure, since they move with the share of exact exchange. The large cell moved about 95% of r²SCAN's levels and bindings by 0.09 eV or less, though it tends to move a layered host's further. Searching 61 defects again, with three times the random moves, found a lower state in HSE06 for 5 of them, by 0.2 to 0.5 eV, and at 7 of 183 stable charges.", "definitions": "The two parts are nearest neighbours of their kinds of site, and an interstitial lies beside its partner or on an atom beside it. A binding energy is the separate parts' energy less the pair's, so it's positive where they attract. At a fixed charge the parts share it in the cheapest way that their counted states allow, which may leave a hole (h⁺) or an electron (e⁻) to the crystal. At a given Fermi level each has its own stable charge, and electrons come and go at that level. A neutral defect is the lowest of its neutral state and its charged ones with their carriers given to the crystal, at the band's edge or self-trapped. Each charge has the lowest sites, shape and spin that were found for it, so a level may join states on unlike sites. Levels are thermodynamic. Stable charges, structures and unlabelled values are HSE06's. A level at or just beyond an edge is of a localised state, and may lie inside the real gap, above all where HSE06's is too narrow. Another functional's values are for the same charges, from its own valence band, and may lie outside its own gap. They're left out where no such state was obtained in it, or its lowest isn't counted. A state isn't counted if a carrier has over 30% of its weight spread on the far half of the atoms, so shallow, hydrogen-like levels are missing, and such a donor or acceptor shows as charged across the gap. Nor is one in which the host breaks down at an extreme charge, by joining its anions with more holes than the parts bring or by further atoms leaving their sites, though most that have a milder charge's shape do count, as do most pairs with v_O at +2. Such states weren't searched in full. A state's energy is its cell's less the perfect cell's, with its electrons exchanged at the valence band's top and no reservoir for its atoms. Its nearest atoms are in Å from its middle. An atom's moment is the spin in its share of the cell, which can be a neighbour's dangling bond's. A small v is a vacancy.", "notes_with_values_in_HSE06_unless_they_name_another_method": ["Some of these results are doubtful; see the notes after them."], "band_gap_eV": {"HSE06": 5.78, "PBE0": 6.54, "r2SCAN": 4.99}, "binding_energies": {"at_fixed_charge": [{"reaction": "Al_Si(0) + O_i(+1) → Al_Si–O_i(+1)", "binding_eV": {"HSE06": 0.5, "PBE0": 0.49}}, {"reaction": "Al_Si(0) + O_i(0) → Al_Si–O_i(0)", "binding_eV": {"HSE06": 0.52, "PBE0": 0.52, "r2SCAN": 0.48, "r2SCAN_in_the_large_cell": 0.5}}, {"reaction": "Al_Si(-1) + O_i(0) → Al_Si–O_i(-1)", "binding_eV": {"HSE06": 0.4, "PBE0": 0.4, "r2SCAN": 0.4, "r2SCAN_in_the_large_cell": 0.4}}, {"reaction": "Al_Si(-1) + O_i(-2) → Al_Si–O_i(-3)", "binding_eV": {"HSE06": -0.62, "PBE0": -0.62, "r2SCAN": -0.59, "r2SCAN_in_the_large_cell": -0.55}}], "by_fermi_level_in_HSE06": [{"fermi_level": "the valence band's top", "reaction": "Al_Si(0) + O_i(+1) → Al_Si–O_i(+1)", "binding_eV": {"HSE06": 0.5}}, {"fermi_level": "mid-gap", "reaction": "Al_Si(-1) + O_i(-2) → Al_Si–O_i(-1) + 2 e⁻", "binding_eV": {"HSE06": -0.43}}, {"fermi_level": "the conduction band's bottom", "reaction": "Al_Si(-1) + O_i(-2) → Al_Si–O_i(-3)", "binding_eV": {"HSE06": -0.62}}], "between_neutral_defects_in_HSE06": {"binding_eV": {"HSE06": 0.52}, "with_their_carriers_in_the_crystal": []}}, "stable_charges_in_HSE06": [1, 0, -1, -3], "charge_transition_levels": [{"transition": "(+1/0)", "above_valence_band_eV": {"HSE06": 0.06, "PBE0": 0.43}, "below_conduction_band_in_HSE06_eV": 5.71}, {"transition": "(0/-1)", "above_valence_band_eV": {"HSE06": 0.71, "PBE0": 1.08, "r2SCAN": 0.26, "r2SCAN_in_the_large_cell": 0.27}, "below_conduction_band_in_HSE06_eV": 5.06}, {"transition": "(-1/-3)", "above_valence_band_eV": {"HSE06": 2.99, "PBE0": 3.37, "r2SCAN": 2.27, "r2SCAN_in_the_large_cell": 2.24}, "below_conduction_band_in_HSE06_eV": 2.79}], "levels_of_metastable_charges_between": [{"transition": "(-1/-2)", "above_valence_band_eV": {"HSE06": 3.32, "r2SCAN": 2.51}, "below_conduction_band_in_HSE06_eV": 2.46}, {"transition": "(-2/-3)", "above_valence_band_eV": {"HSE06": 2.65, "r2SCAN": 2.04}, "below_conduction_band_in_HSE06_eV": 3.12}], "parts_alone": {"Al_Si": {"stable_charges_in_HSE06": [0, -1], "charge_transition_levels": [{"transition": "(0/-1)", "above_valence_band_eV": {"HSE06": 0.59, "PBE0": 0.97, "r2SCAN": 0.18, "r2SCAN_in_the_large_cell": 0.17}, "below_conduction_band_in_HSE06_eV": 5.18}]}, "O_i": {"stable_charges_in_HSE06": [1, 0, -2], "charge_transition_levels": [{"transition": "(+1/0)", "above_valence_band_eV": {"HSE06": 0.08, "PBE0": 0.46, "r2SCAN": -0.55, "r2SCAN_in_the_large_cell": -0.53}, "below_conduction_band_in_HSE06_eV": 5.7}, {"transition": "(0/-2)", "above_valence_band_eV": {"HSE06": 2.48, "PBE0": 2.86, "r2SCAN": 1.78, "r2SCAN_in_the_large_cell": 1.76}, "below_conduction_band_in_HSE06_eV": 3.3}], "levels_of_metastable_charges_between": [{"transition": "(0/-1)", "above_valence_band_eV": {"HSE06": 2.54, "PBE0": 2.92, "r2SCAN": 1.73, "r2SCAN_in_the_large_cell": 1.73}, "below_conduction_band_in_HSE06_eV": 3.24}, {"transition": "(-1/-2)", "above_valence_band_eV": {"HSE06": 2.41, "PBE0": 2.8, "r2SCAN": 1.82, "r2SCAN_in_the_large_cell": 1.79}, "below_conduction_band_in_HSE06_eV": 3.36}]}}, "states": [{"method": "HSE06", "charge": 1, "stable_for_fermi_levels_eV": [0.0, 0.06], "net_spin_μB": 2, "structure": "One O lies between the sites, with 1 N at 1.44 Å and 1 Al at 1.92 Å. One Al lies on a 4-fold site of Si, with 4 N at 1.79 to 1.95 Å and 1 O at 1.92 Å. Those two atoms are 1.92 Å apart. Its largest moments, in μB, are 0.64 on N, 0.43 on N and 0.42 on O.", "energy_eV": {"HSE06": -463.263}, "of_which_Kumagai_Oba_correction_eV": 0.236, "nearest_atoms": ["O -0.59 -0.74 0.14", "Al 0.59 0.74 -0.14", "N 0.76 -1.20 -0.05", "N -0.18 1.22 -1.68", "N -0.18 1.17 1.47", "N 2.37 1.34 -0.11"]}, {"method": "HSE06", "charge": 0, "stable_for_fermi_levels_eV": [0.06, 0.71], "net_spin_μB": 1, "structure": "One O lies between the sites, with 1 N at 1.43 Å and 1 Al at 1.99 Å. One Al lies on a 4-fold site of Si, with 4 N at 1.80 to 1.99 Å and 1 O at 1.99 Å. Those two atoms are 1.99 Å apart. Its largest moments, in μB, are 0.47 on O and 0.38 on N.", "energy_eV": {"HSE06": -463.202}, "of_which_Kumagai_Oba_correction_eV": 0, "nearest_atoms": ["O -0.62 -0.76 -0.14", "Al 0.62 0.76 0.14", "N 0.71 -1.22 0.06", "N 2.34 1.32 0.10", "N -0.21 1.17 1.69", "N -0.22 1.12 -1.46"], "next_state_found": {"method": "HSE06", "higher_by_eV": {"HSE06": 0.03}, "net_spin_μB": 1, "structure": "One Al lies on a 4-fold site of Si, with 4 N at 1.79 to 1.97 Å. One O lies between the sites, with 1 N at 1.38 Å. Those two atoms are 2.42 Å apart. Its largest moments, in μB, are 0.64 on O, 0.17 on N and 0.12 on N."}}, {"method": "HSE06", "charge": -1, "stable_for_fermi_levels_eV": [0.71, 2.99], "net_spin_μB": 0, "structure": "One O lies between the sites, with 1 N at 1.48 Å and 1 Al at 1.87 Å. One Al lies on a 4-fold site of Si, with 4 N at 1.84 to 1.95 Å and 1 O at 1.87 Å. Those two atoms are 1.87 Å apart.", "energy_eV": {"HSE06": -462.49}, "of_which_Kumagai_Oba_correction_eV": 0.175, "nearest_atoms": ["O -0.56 -0.75 0.00", "Al 0.56 0.75 0.00", "N 0.85 -1.18 0.00", "N -0.13 1.33 1.60", "N -0.13 1.33 -1.60", "N 2.32 1.39 0.00"], "next_state_found": {"method": "HSE06", "higher_by_eV": {"HSE06": 0.11}, "net_spin_μB": 0, "structure": "One Al lies on a 4-fold site of Si, with 4 N at 1.82 to 1.87 Å. One O lies between the sites, with 1 N at 1.50 Å and 1 Si at 1.80 Å. Those two atoms are 2.49 Å apart."}}, {"method": "HSE06", "charge": -2, "stable_for_fermi_levels_eV": null, "net_spin_μB": 1, "structure": "One Al lies on a 4-fold site of Si, with 4 N at 1.84 to 1.92 Å and 1 O at 2.02 Å. One O lies between the sites, with 1 Si at 1.75 Å, 1 Al at 2.02 Å and 1 N at 2.06 Å. Those two atoms are 2.02 Å apart. Its largest moments, in μB, are 0.57 on O and 0.38 on N.", "energy_eV": {"HSE06": -459.17}, "of_which_Kumagai_Oba_correction_eV": 0.751}, {"method": "HSE06", "charge": -3, "stable_for_fermi_levels_eV": [2.99, 5.78], "net_spin_μB": 0, "structure": "One Si lies between the sites, with 1 O at 1.59 Å and 3 N at 1.74 to 1.76 Å. One O lies between the sites, with 1 Si at 1.59 Å and 1 Al at 1.98 Å. One Al lies 0.43 Å from a 4-fold site of Si, with 4 N at 1.85 to 2.09 Å and 1 O at 1.98 Å. A 4-fold site of Si is empty, 1.17 Å from the Si, 2.76 Å from the O and 4.27 Å from the Al.", "energy_eV": {"HSE06": -456.517}, "of_which_Kumagai_Oba_correction_eV": 1.712, "nearest_atoms": ["Si 0.49 -0.75 0.00", "O -0.88 0.07 0.00", "Al -1.10 2.04 0.00", "N 0.02 -2.42 0.00", "N 1.37 -0.33 -1.47", "N 1.37 -0.33 1.47", "N 2.93 -2.45 0.01", "N 0.75 1.99 0.00", "N -2.06 1.97 1.58", "N -2.06 1.97 -1.58", "N -0.93 4.12 0.00"], "next_state_found": {"method": "HSE06", "higher_by_eV": {"HSE06": 0.13}, "net_spin_μB": 0, "structure": "One Si lies between the sites, with 1 O at 1.60 Å and 3 N at 1.74 to 1.77 Å. One O lies between the sites, with 1 Si at 1.60 Å and 1 Al at 2.03 Å. One Al lies 0.44 Å from a 4-fold site of Si, with 4 N at 1.84 to 2.10 Å and 1 O at 2.03 Å. A 4-fold site of Si is empty, 1.17 Å from the Si, 2.77 Å from the O and 4.25 Å from the Al."}}, {"method": "HSE06", "charge": -4, "stable_for_fermi_levels_eV": null, "net_spin_μB": 1, "structure": "One Si lies between the sites, with 1 O at 1.59 Å and 3 N at 1.74 to 1.76 Å. One O lies between the sites, with 1 Si at 1.59 Å and 1 Al at 1.96 Å. One Al lies 0.46 Å from a 4-fold site of Si, with 4 N at 1.85 to 2.11 Å and 1 O at 1.96 Å. A 4-fold site of Si is empty, 1.15 Å from the Si, 2.74 Å from the O and 4.25 Å from the Al. Its largest moments, in μB, are 0.24 on Si and 0.23 on Si.", "energy_eV": {"HSE06": -449.564}, "of_which_Kumagai_Oba_correction_eV": 2.965}], "search": {"charges_tried": [-5, -4, -3, -2, -1, 0, 1, 2, 3], "r2SCAN_relaxations_in_the_small_cell": 618, "r2SCAN_relaxations_in_the_main_cell": 55, "HSE06_relaxations": 30}, "host_crystal": {"lattice": "relaxed in r²SCAN", "primitive_cell_Å": ["0.0000 0.0000 -2.9056", "3.8027 -6.5865 0.0000", "-7.6055 0.0000 0.0000"], "atoms_Å": ["Si -4.0126 -3.9121 -2.1792", "Si 0.2099 -2.6744 -0.7264", "Si 1.3817 -5.4311 -0.7264", "Si -5.1844 -1.1554 -2.1792", "Si -2.2112 -1.5190 -2.1792", "Si -1.5916 -5.0676 -0.7264", "N -3.8027 -2.1955 -2.1792", "N 0.0000 -4.3910 -0.7264", "N -2.4278 -4.6168 -2.1792", "N -1.3750 -1.9697 -0.7264", "N -4.8211 -4.4109 -0.7264", "N 1.0184 -2.1756 -2.1792", "N 1.4094 -6.3806 -2.1792", "N -5.2121 -0.2059 -0.7264"], "static_permittivity_in_r2SCAN_xx_yy_zz": [7.7, 7.7, 7.7], "supercells": {"small": {"atoms": 84, "nearest_image_Å": 9.6}, "main": {"atoms": 168, "nearest_image_Å": 13.2, "matrix": [[0, 2, 1], [0, 1, -1], [-4, -1, 0]], "k_point": [0.105, -0.188, -0.292]}, "large": {"atoms": 336, "nearest_image_Å": 16.3}}}, "notes_on_the_results": {"notes_with_values_in_HSE06_unless_they_name_another_method": ["Al_Si–O_i(-3) has more of the host's atoms off their sites than at -1, so its further carriers may be held by the rearranged host as much as by the defect.", "O_i(-2) has more of the host's atoms off their sites than at 0, so its further carriers may be held by the rearranged host as much as by the defect."]}, "run_times": ["search of many r²SCAN relaxations, four at a time, in the small cell, 14 runs (84 to 85 atoms): 623 to 1,713 s each on 16 vCPUs (AMD EPYC).", "r²SCAN relaxation, in the main cell, 56 runs: 41 to 329 s each on 8 vCPUs (AMD EPYC, Intel Xeon).", "HSE06 band edges, in the primitive cell (14 atoms): 13 s on 32 vCPUs (AMD EPYC).", "r²SCAN band edges, in the primitive cell, 2 runs (14 atoms): 4 to 16 s each on 32 vCPUs (AMD EPYC).", "HSE06 relaxation, in the main cell, 31 runs: 5 to 14 s each on one H100.", "r²SCAN relaxation, in the large cell: 35 s on 32 vCPUs (AMD EPYC).", "r²SCAN relaxation, in the large cell, 4 runs: 5 to 9 s each on one H100.", "PBE0 relaxation, in the main cell, 5 runs: 5 to 10 s each on one H100.", "PBE0 band edges, in the primitive cell (14 atoms): 11 s on 32 vCPUs (AMD EPYC)."]}